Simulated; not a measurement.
{"formula": "Th2S5", "space_group": "Pbcn", "property": "electric field gradients and quadrupole couplings", "method": {"name": "r²SCAN", "program": "dft", "known_error": "In our tests on 74 crystals, 83 quadrupole couplings of various elements lay typically 10% from the measured ones, and within 25% four times in five, though small ones can be far off."}, "notes": ["The gradients are for atoms at rest. Vzz is the tensor's principal value of largest size. A coupling is the size of eQVzz/h, for the isotope's tabulated quadrupole moment Q (Stone, IAEA, INDC(NDS)-0833, 2021). A site's number counts its element's sites in the structure's order.", "Spin–orbit coupling is left out, which can move the gradients at and beside Th. In our tests it moved some heavy elements' by next to nothing, and Bi's in Bi₂Se₃ by over half.", "We haven't compared a gradient at Th with measurement, so the known error doesn't cover it.", "The remaining notes are on the crystal's structure and ground state.", "The gap in r²SCAN is typically 20 to 30% too narrow, by our tests."], "values": {"sites": {"Th": {"Vzz_1e21_V_per_m2": 16.2, "asymmetry": 0.67, "isotope": "229Th", "quadrupole_coupling_size_MHz": 1221, "highest_NQR_line_MHz": 341}, "S1": {"Vzz_1e21_V_per_m2": -2.52, "asymmetry": 0.08, "Vzz_axis": "along b", "isotope": "33S", "quadrupole_coupling_size_MHz": 4.23, "highest_NQR_line_MHz": 2.12}, "S2": {"Vzz_1e21_V_per_m2": 21.6, "asymmetry": 0.08, "Vzz_axis": "towards a neighbouring S", "isotope": "33S", "quadrupole_coupling_size_MHz": 36.2, "highest_NQR_line_MHz": 18.1}, "S3": {"Vzz_1e21_V_per_m2": 1.26, "asymmetry": 0.42, "Vzz_axis": "at 15° to its shortest bond (to S)", "isotope": "33S", "quadrupole_coupling_size_MHz": 2.12, "highest_NQR_line_MHz": 1.09}}}, "structure": {"cell": {"a": 7.646, "b": 10.226, "c": 7.686}, "sites": [["Th", "8d", 0.2325, 0.1461, 0.0203], ["S", "4c", 0, 0.7517, 0.25], ["S", "8d", 0.0978, 0.3986, 0.1506], ["S", "8d", 0.1381, 0.1082, 0.389]], "relaxed_in": "r²SCAN", "starting_structure": "a calculated one from the Materials Project"}, "ground_state": {"method": "r²SCAN", "program": "dft", "energy_above_hull_meV_per_atom": 0, "magnetic_order": "none"}, "notes_on_the_results": {"notes": ["By Löwdin's projections, S1's p orbital along the axis of Vzz holds 1.63 electrons, and the two across it 1.52 each on average; S2's p orbital along the axis of Vzz holds 1.10 electrons, and the two across it 1.63 each on average; S3's p orbital along the axis of Vzz holds 1.51 electrons, and the two across it 1.54 each on average. These counts move charge from anions to cations, so they compare only between sites with like neighbours, and to about 0.03 electron. In our tests such counts followed large changes of a gradient, but not always those of about 10%."]}, "run_times": {"this_property": ["r²SCAN single point with electric field gradients (28 atoms, 72 k-points): 11 s on 16 vCPUs (AMD EPYC).", "r²SCAN single point (28 atoms, 72 k-points): 19 s on 16 vCPUs (AMD EPYC).", "Together these used 8.0 vCPU-minutes."]}}